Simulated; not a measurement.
{"title": "Selective deposition: the packing of a layer of BuPO₃H₂ [butylphosphonic acid] on wurtzite CoO(0001) with 5.7 bridging OH per nm² (a model of cobalt's native oxide)", "series": [{"series": "Selective deposition: a layer of BuPO₃H₂ [butylphosphonic acid] on each surface", "what_changes": "the surface"}, {"series": "Selective deposition: a layer of each inhibitor on wurtzite CoO(0001) with 5.7 bridging OH per nm² (a model of cobalt's native oxide)", "what_changes": "the inhibitor"}], "layer": "a layer of PC₄H₁₀O₃ and H from BuPO₃H₂, held by O–Co bonds", "equation": "BuPO₃H₂ → PC₄H₁₀O₃* + H*", "notation": "A star marks what is bound to the surface. The bonds to the face that are named or listed are only those of each molecule's largest fragment.", "method": {"slab": "The slab was cut from the bulk crystal, with 3 bilayers, an OH across each pair of top Co, and H on half of its back's O, so that every Co is Co(II) with four bonds. The whole slab was relaxed, and its lowest bilayer then held. An anneal with a learned potential moved half of the OH to other pairs, which r²SCAN+rVV10 found lower. Its moments are opposed, in the lowest collinear order that a search found, and its lattice is kept hexagonal. For this record DFT relaxed all but the 40 held atoms of the slab's 120 (Co₄₈H₁₆O₅₆), in a periodic cell of 12.74 by 12.74 Å at 120° (1.40 nm²) that is 30 Å high.", "dft": "Plane-wave PAW DFT, with a cutoff of 540 eV (around which the plane waves fade out), the Γ point alone, Gaussian smearing of 0.01 eV and a dipole correction. Each gas is one molecule in a box, at the same cutoff. Structures were converged on r²SCAN+rVV10's own forces, nearly always to 0.04 eV/Å, and to 0.1 unless a doubt says otherwise, by our optimiser, in which a learned potential only chooses the next point. Each energy is then a single point with a search for lower electronic states, magnetic ones included. That search keeps the slab's magnetic order. The values in HSE06-D3(BJ), optB88-vdW and rev-vdW-DF2 are such single points on r²SCAN+rVV10's structures, and not those methods' own minima or saddles.", "form": "Its form is the product of a first reaction on the clean face: scission of its O–H bond. Our rule on r²SCAN+rVV10's rates picked it as the likeliest to last, of the forms that were calculated.", "search": "Molecules were added one at a time, from 501 starts in all, which the potential PET-MAD (PET-MAD-S 1.6, learned from r²SCAN without spin), with D3(BJ) added, relaxed and ranked. The molecules could change their sites, and evenly spaced starts were tried too. The best were also annealed from 450 K with a second learned potential. At each listed coverage DFT took a few steps from the best few of each search, and relaxed the lowest. A lower packing may exist.", "lower_forms": "In r²SCAN+rVV10, another run of this search found the cell with 2 molecules 0.46 eV lower. DFT relaxed each such form, in which molecules or protons have moved. The energies below are the lowest forms', but the structures, their other properties and the run times are the first search's.", "warnings": "The optimiser's points go through the program's interface for dynamics, which can warn of a trajectory's energy whenever the search jumps to an unrelated structure. A real change of electronic state at a given structure shows against its single point, and is then listed as a doubt."}, "known_errors": ["This method's transition states missed our check against measurements: r²SCAN+rVV10 put 18 of 19, mostly of small molecules on silicon and metals, lower against the gas than experiments do, and was off by 0.38 eV on average (76% of their mean size, or 3.7 decades in a rate at 250 °C), and rev-vdW-DF2 by 0.30 eV (59%). A second check judged r²SCAN+rVV10's mean errors by pass marks that we fixed beforehand. Its measurements are mostly of small molecules, and its desorptions mostly of weakly bound ones, near 200 K. The 55 free-energy barriers to desorption from metals were 22% off, mostly too high, which passes, but is no better than guessing one value for all (rev-vdW-DF2 was 30% off, mostly too low, and misses). Without Au and Ag r²SCAN+rVV10's error is 32%, which would miss. The 31 on bare oxides and graphite were 18% off, which passes (rev-vdW-DF2 was 29% off, and misses). The 20 prefactors of desorption were 1.5 decades off, mostly too high, which only just passes, but is no better than guessing one value for all. The 16 free-energy barriers to a first reaction on metals were 26% off, mostly too low, which misses (rev-vdW-DF2 was 26% off, mostly too low, and misses). The 14 free-energy barriers to a layer's decomposition on metals were 51% off, mostly too high, which misses, and is no better than guessing one value for all (rev-vdW-DF2 was 50% off, and misses). The worst was four times too high, in a perfect layer that left its fragments no free site, and 3 more layers gave no value. The 10 chances that a precursor reacts at a collision were 4.2 decades off, too high in 8, which misses, and is no better than guessing one value for all (rev-vdW-DF2 was 4.0 decades off, too high in 8, and misses). About half of those references are our estimates from the dose that saturates a face, whereas the calculation is for its best site. The 12 chances that H₂ or CH₄ reacts at a collision with a metal were 1.6 decades off, too high in 12, which passes (rev-vdW-DF2 was 1.0 decades off, too high in 10, and passes). The 43 full layers' densities were 27% off, which misses. On metals the outcome was right for 42 of 43 molecules that react on heating, and 18 of 27 that leave whole, which misses. Another 5 of its slowest cases hadn't ended. No rate was checked for a precursor of Mo, Ru or Hf, on a native oxide, or for any precursor on a layer.", "Of 30 random early layers that were searched again, twice as hard and from another seed, 28 (nine on conductors) were compared in r²SCAN+rVV10, as the other two had since been given another form. The full layer's count changed in 10 (36%), by one molecule in seven and by two in three, so its density is rough. At the same coverage the mean energy of adding moved by 0.05 eV on average (4% of its mean size), either way. The first molecule's moved by over 0.1 eV in five, and by 0.69 eV (32%) at most.", "A real native oxide is disordered, has the metal beneath it, and is closer to Co(OH)₂ and rock-salt CoO, whose Co has six bonds. Wurtzite stands in for those because a rock-salt slab had several orbital states within about 0.1 eV, between which repeated runs differed. No Hubbard U is applied to Co.", "Every molecule takes one form, that of the first on the clean face, and counts only if it lies about as close to the face as that. Later reactions, such as further bonds to the face or cross-links, are left out, as are the barriers to adding each molecule. The cell holds a whole number of molecules, so the density comes in steps of 0.71 per nm². A real layer has disorder and gaps that so small a cell can't show.", "Energies are electronic ones, extrapolated to no smearing, with no zero-point, thermal or entropy terms and no spin–orbit coupling. They hold for this slab and coverage, and the slab's size wasn't varied for this case.", "These are calculated steps on ideal slabs, and no forecast of whether or where a film grows, even where the methods agree. A rule that we built on such steps called 22 of 50 published cases of selective deposition rightly (44%), where always saying “no selectivity” gets 25.", "On the cobalt oxide, rev-vdW-DF2 and optB88-vdW nearly close the slab's gap (to 0.1 and 0.2 eV, against 0.9 in r²SCAN+rVV10 and 2.6 in HSE06-D3(BJ)), so their values there deserve less trust. For two layers' loss by heat they put the products 0.4 to 1.1 eV (18 to 36%) below r²SCAN+rVV10's, where HSE06-D3(BJ) put them 0.3 eV above."], "doubts": ["Some of these results are doubtful; see the notes after them."], "coverages": {"about": "An energy of adding is the equation's, for each molecule that was added since the row before, and is negative where that is favourable. Heights are those of each molecule's top atom above the clean face's four highest heavy atoms. The hidden share and the widest opening (a circle's diameter) are of the molecules' van der Waals spheres, seen from straight above. The spacing is the mean distance to the nearest molecule's foot. Charges are Bader's, for each molecule's largest fragment. All but the energies are r²SCAN+rVV10's.", "in_order": [{"molecules": 0, "per_nm2": 0.0, "protons_on_the_face": {"O–H": 8}, "dipole_e_Å": -0.71, "cell's_moment_muB": 0.0, "levels_from_the_vacuum_eV": {"highest_filled": -4.2, "lowest_empty": -3.26}}, {"molecules": 1, "per_nm2": 0.7, "energy_of_adding_eV": {"r²SCAN+rVV10": -3.22, "rev-vdW-DF2": -2.78, "optB88-vdW": -3.01, "HSE06-D3(BJ)": -3.38}, "bonds_to_the_face": {"O–Co": {"for_each_molecule": 3.0, "mean_Å": 2.0}}, "hydrogen_bonds": {"the face's O–H to its O": {"for_each_molecule": 3.0, "mean_Å": 2.01}}, "formulas_after_protons_moved": {"PC₄H₉O₃": 1}, "heights_Å": [5.0], "spacing_Å": 12.7, "hidden_share": 0.28, "widest_opening_Å": 7.6, "charge_e": -1.48, "protons_on_the_face": {"O–H": 10}, "dipole_e_Å": -0.57, "cell's_moment_muB": 0.0, "levels_from_the_vacuum_eV": {"highest_filled": -3.97, "lowest_empty": -3.09}}, {"molecules": 2, "per_nm2": 1.4, "bonds_to_the_face": {"O–Co": {"for_each_molecule": 3.0, "mean_Å": 1.98}}, "hydrogen_bonds": {"the face's O–H to its O": {"for_each_molecule": 2.0, "mean_Å": 1.94}}, "formulas_after_protons_moved": {"PC₄H₉O₃": 2}, "heights_Å": [5.0, 6.6], "spacing_Å": 6.3, "hidden_share": 0.5, "widest_opening_Å": 6.1, "charge_e": -1.46, "protons_on_the_face": {"O–H": 12}, "dipole_e_Å": -0.56, "cell's_moment_muB": 0.0, "levels_from_the_vacuum_eV": {"highest_filled": -3.99, "lowest_empty": -3.03}}, {"molecules": 3, "per_nm2": 2.1, "bonds_to_the_face": {"O–Co": {"for_each_molecule": 3.0, "mean_Å": 2.04}}, "hydrogen_bonds": {"the face's O–H to its O": {"for_each_molecule": 4.0, "mean_Å": 1.79}}, "formulas_after_protons_moved": {"PC₄H₉O₃": 3}, "heights_Å": [5.2, 5.4, 6.5], "spacing_Å": 5.9, "hidden_share": 0.67, "widest_opening_Å": 4.9, "charge_e": -1.48, "protons_on_the_face": {"O–H": 14}, "dipole_e_Å": -0.33, "cell's_moment_muB": 0.0, "levels_from_the_vacuum_eV": {"highest_filled": -3.62, "lowest_empty": -2.71}}, {"molecules": 4, "per_nm2": 2.8, "is": "the full layer", "bonds_to_the_face": {"O–Co": {"for_each_molecule": 2.5, "mean_Å": 2.04}}, "hydrogen_bonds": {"the face's O–H to its O": {"for_each_molecule": 3.5, "mean_Å": 1.71}, "its O–H to the face's O": {"for_each_molecule": 0.2, "mean_Å": 1.76}}, "formulas_after_protons_moved": {"PC₄H₉O₃": 3, "PC₄H₁₀O₃": 1}, "heights_Å": [6.4, 6.5, 6.8, 6.9], "spacing_Å": 5.4, "hidden_share": 0.88, "widest_opening_Å": 1.6, "charge_e": -1.29, "protons_on_the_face": {"O–H": 15}, "dipole_e_Å": -0.39, "cell's_moment_muB": 0.0, "levels_from_the_vacuum_eV": {"highest_filled": -3.76, "lowest_empty": -2.79}}, {"molecules": 5, "per_nm2": 3.6, "is": "one more than the full layer", "bonds_to_the_face": {"O–Co": {"for_each_molecule": 2.0, "mean_Å": 2.03}}, "hydrogen_bonds": {"the face's O–H to its O": {"for_each_molecule": 2.6, "mean_Å": 1.69}, "its O–H to the face's O": {"for_each_molecule": 0.2, "mean_Å": 1.38}}, "formulas_after_protons_moved": {"PC₄H₉O₃": 3, "PC₄H₁₁O₃": 1, "PC₄H₁₀O₃": 1}, "heights_Å": [5.9, 5.9, 6.7, 7.3, 7.5], "spacing_Å": 4.3, "hidden_share": 0.95, "widest_opening_Å": 1.1, "charge_e": -1.02, "protons_on_the_face": {"O–H": 15}, "dipole_e_Å": -0.82, "cell's_moment_muB": 0.0, "levels_from_the_vacuum_eV": {"highest_filled": -4.22, "lowest_empty": -3.35}}]}, "full_layer": {"criterion": "By our own criterion the layer is full once further molecules would each gain over 1.3 eV less than the first, on average. That includes 0.3 eV, as its first molecule lies deeper than in the separate calculation on the clean face. The rest is, roughly and within bounds of our own, how much more weakly a molecule could bind and still be taken up and stay at 200 °C.", "molecules": 4, "per_nm2": 2.8, "count_by_each_method_among_the_listed_coverages": {"r²SCAN+rVV10": 4, "rev-vdW-DF2": 4, "optB88-vdW": 4, "HSE06-D3(BJ)": 4}}, "values": [{"quantity": "the energy of adding the first molecule", "eV": {"r²SCAN+rVV10": -3.22, "rev-vdW-DF2": -2.78, "optB88-vdW": -3.01, "HSE06-D3(BJ)": -3.38}, "agreement": "The slab's 4 methods with dispersion agree on the sign, and span 0.60 eV, or 19% of r²SCAN+rVV10's value."}, {"quantity": "the mean energy of adding a molecule, up to the full layer", "eV": {"r²SCAN+rVV10": -3.17, "rev-vdW-DF2": -2.78, "optB88-vdW": -3.04, "HSE06-D3(BJ)": -3.27}, "agreement": "The slab's 4 methods with dispersion agree on the sign, and span 0.49 eV, or 15% of r²SCAN+rVV10's value."}], "structure": {"about": "The full layer as r²SCAN+rVV10 relaxed it, in Å, without the hydrogens on carbon. The vacuum lies along +z.", "cell_in_the_plane": [[12.74, 0.0], [-6.37, 11.03]], "molecules": ["C -5.90 3.62 19.63; C -5.18 4.86 19.12; C -4.80 4.72 17.65; C -4.15 5.98 17.08; P -3.86 5.84 15.31; O -5.21 5.46 14.67; O -3.39 7.23 14.79; O -2.81 4.77 15.01; H -3.92 3.40 14.85; H -4.39 8.82 15.01", "C 4.49 14.01 20.00; C 5.08 12.82 19.25; C 4.80 12.87 17.76; C 5.25 11.61 17.02; P 5.12 11.76 15.24; O 6.18 12.75 14.76; O 5.32 10.36 14.62; O 3.70 12.25 14.89; H 2.54 11.23 14.95; H 4.57 5.36 15.36", "C 7.19 -0.62 19.68; C 5.90 -0.02 19.13; C 5.97 0.20 17.62; C 4.72 0.87 17.04; P 4.73 0.87 15.25; O 4.57 -0.59 14.78; O 3.57 1.72 14.73; O 6.11 1.38 14.79; H 5.99 4.86 14.96; H -0.95 8.91 15.06", "C 1.44 5.04 20.58; C 1.03 5.30 19.14; C 2.03 6.18 18.39; C 1.62 6.40 16.94; P 2.79 7.38 16.00; O 4.16 6.76 16.13; O 2.28 7.56 14.58; O 2.80 8.82 16.68; H 2.32 9.46 16.11; H 5.43 7.44 15.37"], "atoms_of_the_face_that_they_are_bonded_to": "Co -0.04 1.83 12.76; Co -1.71 4.64 13.14; Co -3.25 7.32 12.76; Co 3.15 1.82 12.76; Co -1.58 10.09 12.76; Co 6.34 1.79 12.79; Co 3.08 7.29 12.81; Co 9.56 1.86 12.98; Co 7.84 4.61 12.84; Co 4.77 10.12 12.72; O -0.81 7.95 15.00; O 1.96 -1.24 14.84; O 8.14 2.89 14.34; O 5.03 4.62 14.87; O 6.13 7.92 14.83; O 1.75 10.59 14.88"}, "notes_on_the_results": {"doubts": ["A proton moved as the first molecule relaxed, so that its energy is that of PC₄H₉O₃, and not quite its equation's.", "The layer with a hole lies 0.5 eV above the best packing of as many molecules, and one of its face's atoms is 1.9 Å from its place on the clean face. So the hole may be more reactive than a site that was never filled."]}, "run_times": ["search for a layer's packing with the learned potential PET-MAD and D3(BJ), 5 runs (139 to 215 atoms): 470 to 1,038 s each on 32 vCPUs (AMD EPYC, Intel Xeon).", "r²SCAN+rVV10 relaxation, with the learned potential PET-MAD, given Zn for Co, choosing the steps, 3 runs (120 to 177 atoms): 276 to 1,971 s each on 16 vCPUs (AMD EPYC).", "r²SCAN+rVV10 single point, with a search for lower electronic states, 8 runs (120 to 215 atoms): 300 to 1,183 s each on 16 vCPUs (AMD EPYC, Intel Xeon).", "anneals by molecular dynamics, and relaxations with a learned potential, and not DFT, 5 runs (139 to 215 atoms): 145 to 180 s each on one shared H100.", "r²SCAN+rVV10 start of a relaxation, with the learned potential PET-MAD, given Zn for Co, choosing the steps, 25 runs (139 to 215 atoms): 290 to 2,472 s each on 16 vCPUs (AMD EPYC, Intel Xeon).", "r²SCAN+rVV10 relaxation of a molecule in the DFT code, with the learned potential PET-MAD choosing the steps (19 atoms): 40 s on 8 vCPUs (AMD EPYC).", "r²SCAN+rVV10 single point of a molecule in the DFT code, with a search for lower electronic states (19 atoms): 58 s on 8 vCPUs (AMD EPYC).", "search for a layer's weakest molecule with the learned potential PET-MAD and D3(BJ) (196 atoms): 152 s on 16 vCPUs (AMD EPYC).", "rev-vdW-DF2 single point, with a search for lower electronic states, 7 runs (120 to 215 atoms): 132 to 1,449 s each on 16 vCPUs (AMD EPYC, Intel Xeon).", "optB88-vdW single point, with a search for lower electronic states, 7 runs (120 to 215 atoms): 176 to 722 s each on 16 vCPUs (AMD EPYC, Intel Xeon).", "HSE06-D3(BJ) single point, with a search for lower electronic states, 7 runs (120 to 215 atoms): 2,126 to 7,517 s each on 16 vCPUs (AMD EPYC, Intel Xeon).", "rev-vdW-DF2 single point of a molecule in the DFT code, with a search for lower electronic states (19 atoms): 37 s on 8 vCPUs (AMD EPYC).", "optB88-vdW single point of a molecule in the DFT code, with a search for lower electronic states (19 atoms): 42 s on 8 vCPUs (AMD EPYC).", "HSE06-D3(BJ) single point of a molecule in the DFT code, with a search for lower electronic states (19 atoms): 9 s on one H200."]}